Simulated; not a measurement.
{"material": "amorphous Ga₀.₆Ti₀.₄O₁.₇ on GaN", "family": "amorphous insulators on GaN and silicon carbide", "design": {"channel": "GaN", "host": "Ga", "guest": "Ti", "share": 0.4, "nitrogen": 0}, "what": "one periodic stack of amorphous Ga₀.₆Ti₀.₄O₁.₇ and GaN(0001), with two interfaces", "formula": "Ga146Ti17H18N120O82", "method": "Quenched from the melt with the learned potential PET-MAD, and partly relaxed in r²SCAN with the channel's inner planes held. The barriers use this stack's line-up, HSE06 edges for the channel, and dielectric-dependent PBE0 edges for the vibrating glass. The channel is two mirrored halves, whose backs are capped with hydrogen and face each other across a gap.", "check_against_measurements": {"summary": "Barriers for holes were compared with 18 photoemission values from three groups, mostly of simple oxides on GaN. A change of insulator within one group's values was 0.63 eV off, against 1.03 eV for predicting no change, but among the metal oxides alone it was hardly better than predicting no change. Barriers for electrons failed the same check (1.6 eV off, no better than no change), and oxynitrides, the interface's own dipole and the other properties are unchecked.", "properties": {"barrier for holes": {"bar": "missed, with an error in a change of 0.63 eV, where 0.5 was allowed and predicting no change gives 1.03", "least_change_taken_as_resolved": "0.65 eV"}}, "failed": {"barrier for electrons": "an error in a change of 1.63 eV, against a bar of 0.50 and 1.60 for predicting no change"}}, "known_limit": "Against 12 measured cases on GaN and SiC, ten of this method's conduction edges were within about 0.8 eV, as often high as low. MgO's was about 3 eV too low, and that of an oxide of Al and Ti 1.5 eV too high. So a change in the barrier for electrons between insulators was no better than predicting none.", "caveats": ["By our own rule, a cell is partly crystallised if its cations' strongest Bragg peak is over half a perfect crystal's. Glassy ones have 0.15 to 0.4 of it, and some lie between.", "The hybrid's gaps of these glasses can miss those of real films by about 2 eV either way. Silica's is 9.9 eV against a measured 8.9 (Afanas'ev and Stesmans, 2000), and MgO's barriers on GaN are 2.3 eV for holes and 0.1 for electrons, against a measured 1.2 and 2.8 (Supardan and colleagues, 2019)."], "against_photoemission": "This very pair wasn't compared. In the check's Ga₂O₃ on GaN, the insulator's conduction edge over the channel's valence edge is 0.38 eV below one group's measured value, and the barrier for holes is within 0.1 eV of one group's measured value. This design may miss by another amount.", "quench_ps": 14.4, "partly_crystallised": false, "strongest_bragg_peak_of_the_cations": 0.244, "barriers_ev": {"electrons": 1.043, "holes": 1.368}, "r2scan_gap_at_one_k_point_ev": 2.216, "largest_force_left_ev_angstrom": 0.056, "structure_from_learned_potential": {"lattice_angstrom": [[9.567, 5.524, 0.0], [-9.567, 5.524, 0.0], [0.0, 0.0, 45.729]], "sites_fractional": [["Ga", 0.9969, 0.4947, 0.6122], ["Ga", 0.1656, 0.8368, 0.6126], ["Ga", 0.0062, 0.0043, 0.6147], ["Ga", 0.169, 0.3371, 0.6137], ["Ga", 0.3381, 0.6673, 0.6151], ["Ga", 0.3407, 0.1686, 0.6125], ["Ga", 0.5032, 0.4976, 0.6165], ["Ga", 0.6679, 0.8307, 0.6138], ["Ga", 0.4973, 0.9963, 0.6134], ["Ga", 0.6663, 0.331, 0.6115], ["Ga", 0.8397, 0.6683, 0.6153], ["Ga", 0.8323, 0.1604, 0.6112], ["N", 0.1675, 0.6655, 0.6015], ["N", 0.3349, 0.9997, 0.5983], ["N", 0.1723, 0.1707, 0.6004], ["N", 0.3375, 0.5021, 0.6004], ["N", 0.5011, 0.8309, 0.5998], ["N", 0.5035, 0.3352, 0.5986], ["N", 0.6702, 0.665, 0.6012], ["N", 0.8355, 0.9958, 0.5993], ["N", 0.6642, 0.161, 0.5987], ["N", 0.8345, 0.5001, 0.5992], ["N", 0.9995, 0.8371, 0.5989], ["N", 0.0001, 0.3296, 0.5984], ["Ga", 0.1674, 0.6668, 0.5575], ["Ga", 0.3338, 0.0002, 0.5564], ["Ga", 0.1671, 0.1669, 0.5573], ["Ga", 0.3346, 0.5005, 0.5576], ["Ga", 0.5001, 0.8329, 0.5571], ["Ga", 0.5003, 0.3342, 0.5566], ["Ga", 0.6671, 0.6658, 0.558], ["Ga", 0.8337, 0.9987, 0.5568], ["Ga", 0.6658, 0.1655, 0.5564], ["Ga", 0.8335, 0.5007, 0.5567], ["Ga", 0.9993, 0.8339, 0.5569], ["Ga", 0.0004, 0.3328, 0.5562], ["N", 0.0, 0.5, 0.5428], ["N", 0.1667, 0.8333, 0.5428], ["N", 0.0, 0.0, 0.5428], ["N", 0.1667, 0.3333, 0.5428], ["N", 0.3333, 0.6667, 0.5428], ["N", 0.3333, 0.1667, 0.5428], ["N", 0.5, 0.5, 0.5428], ["N", 0.6667, 0.8333, 0.5428], ["N", 0.5, 0.0, 0.5428], ["N", 0.6667, 0.3333, 0.5428], ["N", 0.8333, 0.6667, 0.5428], ["N", 0.8333, 0.1667, 0.5428], ["Ga", 0.0, 0.5, 0.5], ["Ga", 0.1667, 0.8333, 0.5], ["Ga", 0.0, 0.0, 0.5], ["Ga", 0.1667, 0.3333, 0.5], ["Ga", 0.3333, 0.6667, 0.5], ["Ga", 0.3333, 0.1667, 0.5], ["Ga", 0.5, 0.5, 0.5], ["Ga", 0.6667, 0.8333, 0.5], ["Ga", 0.5, 0.0, 0.5], ["Ga", 0.6667, 0.3333, 0.5], ["Ga", 0.8333, 0.6667, 0.5], ["Ga", 0.8333, 0.1667, 0.5], ["N", 0.1667, 0.6667, 0.486], ["N", 0.3333, 1.0, 0.486], ["N", 0.1667, 0.1667, 0.486], ["N", 0.3333, 0.5, 0.486], ["N", 0.5, 0.8333, 0.486], ["N", 0.5, 0.3333, 0.486], ["N", 0.6667, 0.6667, 0.486], ["N", 0.8333, 1.0, 0.486], ["N", 0.6667, 0.1667, 0.486], ["N", 0.8333, 0.5, 0.486], ["N", 0.0, 0.8333, 0.486], ["N", 1.0, 0.3333, 0.486], ["Ga", 0.1667, 0.6667, 0.4432], ["Ga", 0.3333, 1.0, 0.4432], ["Ga", 0.1667, 0.1667, 0.4432], ["Ga", 0.3333, 0.5, 0.4432], ["Ga", 0.5, 0.8333, 0.4432], ["Ga", 0.5, 0.3333, 0.4432], ["Ga", 0.6667, 0.6667, 0.4432], ["Ga", 0.8333, 1.0, 0.4432], ["Ga", 0.6667, 0.1667, 0.4432], ["Ga", 0.8333, 0.5, 0.4432], ["Ga", 0.0, 0.8333, 0.4432], ["Ga", 1.0, 0.3333, 0.4432], ["N", 0.0, 0.5, 0.4292], ["N", 0.1667, 0.8333, 0.4292], ["N", 0.0, 0.0, 0.4292], ["N", 0.1667, 0.3333, 0.4292], ["N", 0.3333, 0.6667, 0.4292], ["N", 0.3333, 0.1667, 0.4292], ["N", 0.5, 0.5, 0.4292], ["N", 0.6667, 0.8333, 0.4292], ["N", 0.5, 0.0, 0.4292], ["N", 0.6667, 0.3333, 0.4292], ["N", 0.8333, 0.6667, 0.4292], ["N", 0.8333, 0.1667, 0.4292], ["Ga", 0.0, 0.5, 0.3864], ["Ga", 0.1667, 0.8333, 0.3864], ["Ga", 0.0, 0.0, 0.3864], ["Ga", 0.1667, 0.3333, 0.3864], ["Ga", 0.3333, 0.6667, 0.3864], ["Ga", 0.3333, 0.1667, 0.3864], ["Ga", 0.5, 0.5, 0.3864], ["Ga", 0.6667, 0.8333, 0.3864], ["Ga", 0.5, 0.0, 0.3864], ["Ga", 0.6667, 0.3333, 0.3864], ["Ga", 0.8333, 0.6667, 0.3864], ["Ga", 0.8333, 0.1667, 0.3864], ["N", 0.1667, 0.6667, 0.3724], ["N", 0.3333, 1.0, 0.3724], ["N", 0.1667, 0.1667, 0.3724], ["N", 0.3333, 0.5, 0.3724], ["N", 0.5, 0.8333, 0.3724], ["N", 0.5, 0.3333, 0.3724], ["N", 0.6667, 0.6667, 0.3724], ["N", 0.8333, 1.0, 0.3724], ["N", 0.6667, 0.1667, 0.3724], ["N", 0.8333, 0.5, 0.3724], ["N", 0.0, 0.8333, 0.3724], ["N", 1.0, 0.3333, 0.3724], ["H", 0.3333, 1.0, 0.3501], ["H", 0.1667, 0.1667, 0.3501], ["H", 0.3333, 0.5, 0.3501], ["H", 0.5, 0.8333, 0.3501], ["H", 0.6667, 0.6667, 0.3501], ["H", 0.6667, 0.1667, 0.3501], ["H", 0.8333, 0.5, 0.3501], ["H", 0.0, 0.8333, 0.3501], ["H", 1.0, 0.3333, 0.3501], ["Ga", 0.9971, 0.5007, 0.0011], ["Ga", 0.1653, 0.832, 0.001], ["Ga", 0.9992, 0.9986, 0.9997], ["Ga", 0.159, 0.3337, 0.9999], ["Ga", 0.3278, 0.666, 0.0009], ["Ga", 0.3278, 0.17, 0.9999], ["Ga", 0.501, 0.502, 0.9997], ["Ga", 0.6602, 0.829, 0.9986], ["Ga", 0.4991, 0.9961, 0.997], ["Ga", 0.6578, 0.3277, 0.002], ["Ga", 0.83, 0.6674, 0.0029], ["Ga", 0.8319, 0.1696, 0.0017], ["N", 0.1633, 0.6663, 0.0155], ["N", 0.335, 0.0032, 0.0118], ["N", 0.1608, 0.167, 0.0143], ["N", 0.3309, 0.4986, 0.0126], ["N", 0.497, 0.8329, 0.0137], ["N", 0.4943, 0.3341, 0.0149], ["N", 0.6623, 0.6673, 0.0151], ["N", 0.8298, 0.9976, 0.0119], ["N", 0.6603, 0.1611, 0.0145], ["N", 0.8268, 0.4967, 0.0139], ["N", 0.0003, 0.835, 0.0151], ["N", 0.9967, 0.3349, 0.0156], ["Ga", 0.1664, 0.6667, 0.0574], ["Ga", 0.3347, 0.0009, 0.0558], ["Ga", 0.1659, 0.1668, 0.0567], ["Ga", 0.3332, 0.4996, 0.0562], ["Ga", 0.5001, 0.834, 0.0563], ["Ga", 0.499, 0.3337, 0.0571], ["Ga", 0.6655, 0.6668, 0.0572], ["Ga", 0.8328, 0.9991, 0.056], ["Ga", 0.6652, 0.1651, 0.0569], ["Ga", 0.8327, 0.4993, 0.0569], ["Ga", 0.0007, 0.8342, 0.0572], ["Ga", 0.0001, 0.3337, 0.0574], ["N", 0.0, 0.5, 0.0708], ["N", 0.1667, 0.8333, 0.0708], ["N", 0.0, 0.0, 0.0708], ["N", 0.1667, 0.3333, 0.0708], ["N", 0.3333, 0.6667, 0.0708], ["N", 0.3333, 0.1667, 0.0708], ["N", 0.5, 0.5, 0.0708], ["N", 0.6667, 0.8333, 0.0708], ["N", 0.5, 0.0, 0.0708], ["N", 0.6667, 0.3333, 0.0708], ["N", 0.8333, 0.6667, 0.0708], ["N", 0.8333, 0.1667, 0.0708], ["Ga", 0.0, 0.5, 0.1136], ["Ga", 0.1667, 0.8333, 0.1136], ["Ga", 0.0, 0.0, 0.1136], ["Ga", 0.1667, 0.3333, 0.1136], ["Ga", 0.3333, 0.6667, 0.1136], ["Ga", 0.3333, 0.1667, 0.1136], ["Ga", 0.5, 0.5, 0.1136], ["Ga", 0.6667, 0.8333, 0.1136], ["Ga", 0.5, 0.0, 0.1136], ["Ga", 0.6667, 0.3333, 0.1136], ["Ga", 0.8333, 0.6667, 0.1136], ["Ga", 0.8333, 0.1667, 0.1136], ["N", 0.1667, 0.6667, 0.1276], ["N", 0.3333, 1.0, 0.1276], ["N", 0.1667, 0.1667, 0.1276], ["N", 0.3333, 0.5, 0.1276], ["N", 0.5, 0.8333, 0.1276], ["N", 0.5, 0.3333, 0.1276], ["N", 0.6667, 0.6667, 0.1276], ["N", 0.8333, 1.0, 0.1276], ["N", 0.6667, 0.1667, 0.1276], ["N", 0.8333, 0.5, 0.1276], ["N", 0.0, 0.8333, 0.1276], ["N", 1.0, 0.3333, 0.1276], ["Ga", 0.1667, 0.6667, 0.1704], ["Ga", 0.3333, 1.0, 0.1704], ["Ga", 0.1667, 0.1667, 0.1704], ["Ga", 0.3333, 0.5, 0.1704], ["Ga", 0.5, 0.8333, 0.1704], ["Ga", 0.5, 0.3333, 0.1704], ["Ga", 0.6667, 0.6667, 0.1704], ["Ga", 0.8333, 1.0, 0.1704], ["Ga", 0.6667, 0.1667, 0.1704], ["Ga", 0.8333, 0.5, 0.1704], ["Ga", 0.0, 0.8333, 0.1704], ["Ga", 1.0, 0.3333, 0.1704], ["N", 0.0, 0.5, 0.1844], ["N", 0.1667, 0.8333, 0.1844], ["N", 0.0, 0.0, 0.1844], ["N", 0.1667, 0.3333, 0.1844], ["N", 0.3333, 0.6667, 0.1844], ["N", 0.3333, 0.1667, 0.1844], ["N", 0.5, 0.5, 0.1844], ["N", 0.6667, 0.8333, 0.1844], ["N", 0.5, 0.0, 0.1844], ["N", 0.6667, 0.3333, 0.1844], ["N", 0.8333, 0.6667, 0.1844], ["N", 0.8333, 0.1667, 0.1844], ["Ga", 0.0, 0.5, 0.2272], ["Ga", 0.1667, 0.8333, 0.2272], ["Ga", 0.0, 0.0, 0.2272], ["Ga", 0.1667, 0.3333, 0.2272], ["Ga", 0.3333, 0.6667, 0.2272], ["Ga", 0.3333, 0.1667, 0.2272], ["Ga", 0.5, 0.5, 0.2272], ["Ga", 0.6667, 0.8333, 0.2272], ["Ga", 0.5, 0.0, 0.2272], ["Ga", 0.6667, 0.3333, 0.2272], ["Ga", 0.8333, 0.6667, 0.2272], ["Ga", 0.8333, 0.1667, 0.2272], ["N", 0.1667, 0.6667, 0.2412], ["N", 0.3333, 1.0, 0.2412], ["N", 0.1667, 0.1667, 0.2412], ["N", 0.3333, 0.5, 0.2412], ["N", 0.5, 0.8333, 0.2412], ["N", 0.5, 0.3333, 0.2412], ["N", 0.6667, 0.6667, 0.2412], ["N", 0.8333, 1.0, 0.2412], ["N", 0.6667, 0.1667, 0.2412], ["N", 0.8333, 0.5, 0.2412], ["N", 0.0, 0.8333, 0.2412], ["N", 1.0, 0.3333, 0.2412], ["H", 0.3333, 1.0, 0.2635], ["H", 0.1667, 0.1667, 0.2635], ["H", 0.3333, 0.5, 0.2635], ["H", 0.5, 0.8333, 0.2635], ["H", 0.6667, 0.6667, 0.2635], ["H", 0.6667, 0.1667, 0.2635], ["H", 0.8333, 0.5, 0.2635], ["H", 0.0, 0.8333, 0.2635], ["H", 1.0, 0.3333, 0.2635], ["Ga", 0.0642, 0.3954, 0.822], ["Ga", 0.4868, 0.3848, 0.8252], ["O", 0.9823, 0.1655, 0.7014], ["O", 0.452, 0.0808, 0.7048], ["O", 0.9707, 0.2094, 0.9144], ["O", 0.9733, 0.827, 0.7646], ["O", 0.6725, 0.8171, 0.7509], ["O", 0.0659, 0.987, 0.8211], ["O", 0.6771, 0.7998, 0.8507], ["O", 0.6064, 0.3654, 0.7038], ["Ga", 0.6594, 0.1668, 0.9438], ["Ga", 0.4868, 0.3311, 0.9436], ["O", 0.0314, 0.7121, 0.9151], ["O", 0.7106, 0.5381, 0.913], ["O", 0.5519, 0.6809, 0.9095], ["O", 0.3169, 0.2664, 0.8483], ["O", 0.7677, 0.2993, 0.9158], ["O", 0.3172, 0.6828, 0.9612], ["O", 0.6868, 0.3164, 0.6511], ["Ti", 0.8807, 0.6649, 0.8926], ["O", 0.7746, 0.3934, 0.7522], ["Ga", 0.3251, 0.009, 0.6715], ["O", 0.1392, 0.6518, 0.8585], ["O", 0.8106, 0.2806, 0.7081], ["O", 0.8904, 0.6663, 0.7143], ["O", 0.2704, 0.9445, 0.7627], ["Ti", 0.5934, 0.2075, 0.7301], ["O", 0.149, 0.6722, 0.7539], ["O", 0.8253, 0.2099, 0.9629], ["Ti", 0.826, 0.9806, 0.6782], ["Ga", 0.1426, 0.1784, 0.9418], ["O", 0.1127, 0.6491, 0.6842], ["O", 0.1627, 0.8814, 0.6507], ["O", 0.5095, 0.763, 0.7974], ["O", 0.105, 0.4982, 0.9128], ["O", 0.3291, 0.7392, 0.908], ["Ga", 0.1375, 0.2063, 0.6773], ["O", 0.5299, 0.9848, 0.9547], ["O", 0.6618, 0.8464, 0.6544], ["O", 0.2901, 0.2571, 0.6985], ["Ti", 0.2254, 0.5925, 0.8811], ["O", 0.6346, 0.3567, 0.8102], ["O", 0.1887, 0.9042, 0.7029], ["O", 0.3439, 0.6641, 0.6575], ["O", 0.5796, 0.0574, 0.7517], ["Ti", 0.6079, 0.8907, 0.8264], ["O", 0.624, 0.7892, 0.9587], ["O", 0.4946, 0.2412, 0.7545], ["Ga", 0.1808, 0.1731, 0.8186], ["O", 0.4911, 0.5317, 0.8044], ["O", 0.2791, 0.9955, 0.8733], ["O", 0.1693, 0.3612, 0.6543], ["Ga", 0.4566, 0.3363, 0.6787], ["O", 0.6772, 0.9814, 0.698], ["O", 0.8494, 0.1216, 0.7558], ["Ti", 0.0979, 0.7819, 0.7766], ["O", 0.0311, 0.0013, 0.9586], ["Ti", 0.8188, 0.2989, 0.6677], ["Ga", 0.3228, 0.9328, 0.841], ["Ga", 0.4718, 0.7816, 0.9365], ["O", 0.1129, 0.3106, 0.9604], ["O", 0.4209, 0.0805, 0.8148], ["Ga", 0.3659, 0.1205, 0.7794], ["O", 0.6141, 0.2245, 0.8635], ["O", 0.4543, 0.9574, 0.6533], ["O", 0.8978, 0.6811, 0.6532], ["Ga", 0.0166, 0.6835, 0.837], ["O", 0.8186, 0.1481, 0.6519], ["O", 0.6778, 0.5982, 0.751], ["Ti", 0.1949, 0.5356, 0.7512], ["Ti", 0.0272, 0.7501, 0.682], ["O", 0.8588, 0.8821, 0.7034], ["O", 0.3794, 0.5962, 0.8579], ["O", 0.8499, 0.8011, 0.9141], ["O", 0.5962, 0.2726, 0.9636], ["O", 0.0053, 0.0456, 0.6547], ["Ga", 0.1565, 0.6655, 0.9392], ["Ga", 0.9976, 0.8256, 0.9438], ["O", 0.5807, 0.4842, 0.8602], ["Ti", 0.6846, 0.3684, 0.8876], ["Ga", 0.5583, 0.6322, 0.8706], ["Ga", 0.331, 0.173, 0.8817], ["O", 0.1491, 0.8157, 0.9611], ["O", 0.5136, 0.486, 0.6553], ["Ga", 0.3769, 0.6027, 0.8177], ["O", 0.9243, 0.7637, 0.8561], ["O", 0.197, 0.1989, 0.9029], ["Ga", 0.8074, 0.4337, 0.7907], ["O", 0.462, 0.884, 0.8445], ["O", 0.8322, 0.7057, 0.9641], ["Ti", 0.9474, 0.2626, 0.7284], ["O", 0.4231, 0.8168, 0.7152], ["O", 0.3211, 0.249, 0.7927], ["O", 0.0494, 0.3709, 0.7608], ["O", 0.9859, 0.445, 0.6525], ["Ga", 0.74, 0.5027, 0.7263], ["O", 0.3137, 0.213, 0.9605], ["O", 0.1728, 0.8207, 0.8157], ["O", 0.1432, 0.4567, 0.7116], ["Ti", 0.8596, 0.1384, 0.7952], ["Ga", 0.3301, 0.9151, 0.7264], ["Ti", 0.9039, 0.9189, 0.8402], ["Ga", 0.0658, 0.2254, 0.8808], ["Ti", 0.5477, 0.6394, 0.7678], ["O", 0.5401, 0.5045, 0.9594], ["Ga", 0.6053, 0.1876, 0.825], ["O", 0.9495, 0.0574, 0.8642], ["O", 0.3754, 0.1749, 0.6522], ["O", 0.8121, 0.9623, 0.8087], ["Ti", 0.967, 0.3421, 0.9353], ["Ti", 0.6847, 0.6738, 0.9348], ["O", 0.0127, 0.5079, 0.9614], ["Ga", 0.8336, 0.7836, 0.7375], ["O", 0.8503, 0.5066, 0.8713], ["O", 0.2075, 0.5364, 0.8014], ["O", 0.1105, 0.3882, 0.8609], ["O", 0.8818, 0.3293, 0.8092], ["Ga", 0.5032, 0.846, 0.6749], ["O", 0.4873, 0.2745, 0.9063], ["O", 0.9435, 0.6095, 0.801], ["O", 0.381, 0.5714, 0.7518], ["Ga", 0.6073, 0.9256, 0.735], ["O", 0.6822, 0.0826, 0.8138], ["O", 0.0451, 0.223, 0.8107], ["Ti", 0.1682, 0.5266, 0.6742]]}, "structure_after_r2scan": {"lattice_angstrom": [[9.567, 5.524, 0.0], [-9.567, 5.524, 0.0], [0.0, 0.0, 45.729]], "sites_fractional": [["Ga", 0.998, 0.4964, 0.6123], ["Ga", 0.1661, 0.8385, 0.6125], ["Ga", 0.0072, 0.0065, 0.6145], ["Ga", 0.1699, 0.3388, 0.6136], ["Ga", 0.339, 0.6687, 0.6149], ["Ga", 0.3418, 0.1705, 0.6124], ["Ga", 0.5044, 0.4991, 0.6162], ["Ga", 0.6689, 0.8325, 0.6137], ["Ga", 0.4979, 0.9977, 0.6133], ["Ga", 0.6676, 0.3322, 0.6114], ["Ga", 0.8412, 0.6696, 0.6151], ["Ga", 0.8332, 0.1625, 0.611], ["N", 0.1683, 0.6672, 0.6014], ["N", 0.3357, 0.0014, 0.5983], ["N", 0.1734, 0.1726, 0.6004], ["N", 0.3386, 0.5036, 0.6003], ["N", 0.502, 0.8325, 0.5998], ["N", 0.5048, 0.3366, 0.5985], ["N", 0.6715, 0.6668, 0.6012], ["N", 0.8364, 0.9977, 0.5993], ["N", 0.6651, 0.1622, 0.5987], ["N", 0.8357, 0.5014, 0.5991], ["N", 0.0005, 0.8389, 0.5989], ["N", 0.001, 0.3314, 0.5984], ["Ga", 0.1675, 0.667, 0.5575], ["Ga", 0.3339, 0.0005, 0.5564], ["Ga", 0.1674, 0.1673, 0.5573], ["Ga", 0.3347, 0.5007, 0.5575], ["Ga", 0.5002, 0.8331, 0.557], ["Ga", 0.5005, 0.3344, 0.5566], ["Ga", 0.6674, 0.6661, 0.558], ["Ga", 0.8338, 0.999, 0.5568], ["Ga", 0.6658, 0.1656, 0.5564], ["Ga", 0.8337, 0.5009, 0.5567], ["Ga", 0.9993, 0.8341, 0.5569], ["Ga", 0.0005, 0.3331, 0.5563], ["N", 0.0, 0.5, 0.5428], ["N", 0.1667, 0.8333, 0.5428], ["N", 0.0, 0.0, 0.5428], ["N", 0.1667, 0.3333, 0.5428], ["N", 0.3333, 0.6667, 0.5428], ["N", 0.3333, 0.1667, 0.5428], ["N", 0.5, 0.5, 0.5428], ["N", 0.6667, 0.8333, 0.5428], ["N", 0.5, 0.0, 0.5428], ["N", 0.6667, 0.3333, 0.5428], ["N", 0.8333, 0.6667, 0.5428], ["N", 0.8333, 0.1667, 0.5428], ["Ga", 0.0, 0.5, 0.5], ["Ga", 0.1667, 0.8333, 0.5], ["Ga", 0.0, 0.0, 0.5], ["Ga", 0.1667, 0.3333, 0.5], ["Ga", 0.3333, 0.6667, 0.5], ["Ga", 0.3333, 0.1667, 0.5], ["Ga", 0.5, 0.5, 0.5], ["Ga", 0.6667, 0.8333, 0.5], ["Ga", 0.5, 0.0, 0.5], ["Ga", 0.6667, 0.3333, 0.5], ["Ga", 0.8333, 0.6667, 0.5], ["Ga", 0.8333, 0.1667, 0.5], ["N", 0.1667, 0.6667, 0.486], ["N", 0.3333, 1.0, 0.486], ["N", 0.1667, 0.1667, 0.486], ["N", 0.3333, 0.5, 0.486], ["N", 0.5, 0.8333, 0.486], ["N", 0.5, 0.3333, 0.486], ["N", 0.6667, 0.6667, 0.486], ["N", 0.8333, 1.0, 0.486], ["N", 0.6667, 0.1667, 0.486], ["N", 0.8333, 0.5, 0.486], ["N", 0.0, 0.8333, 0.486], ["N", 1.0, 0.3333, 0.486], ["Ga", 0.1667, 0.6667, 0.4432], ["Ga", 0.3333, 1.0, 0.4432], ["Ga", 0.1667, 0.1667, 0.4432], ["Ga", 0.3333, 0.5, 0.4432], ["Ga", 0.5, 0.8333, 0.4432], ["Ga", 0.5, 0.3333, 0.4432], ["Ga", 0.6667, 0.6667, 0.4432], ["Ga", 0.8333, 1.0, 0.4432], ["Ga", 0.6667, 0.1667, 0.4432], ["Ga", 0.8333, 0.5, 0.4432], ["Ga", 0.0, 0.8333, 0.4432], ["Ga", 1.0, 0.3333, 0.4432], ["N", 0.0, 0.5, 0.4292], ["N", 0.1667, 0.8333, 0.4292], ["N", 0.0, 0.0, 0.4292], ["N", 0.1667, 0.3333, 0.4292], ["N", 0.3333, 0.6667, 0.4292], ["N", 0.3333, 0.1667, 0.4292], ["N", 0.5, 0.5, 0.4292], ["N", 0.6667, 0.8333, 0.4292], ["N", 0.5, 0.0, 0.4292], ["N", 0.6667, 0.3333, 0.4292], ["N", 0.8333, 0.6667, 0.4292], ["N", 0.8333, 0.1667, 0.4292], ["Ga", 0.0, 0.5, 0.3864], ["Ga", 0.1667, 0.8333, 0.3864], ["Ga", 0.0, 0.0, 0.3864], ["Ga", 0.1667, 0.3333, 0.3864], ["Ga", 0.3333, 0.6667, 0.3864], ["Ga", 0.3333, 0.1667, 0.3864], ["Ga", 0.5, 0.5, 0.3864], ["Ga", 0.6667, 0.8333, 0.3864], ["Ga", 0.5, 0.0, 0.3864], ["Ga", 0.6667, 0.3333, 0.3864], ["Ga", 0.8333, 0.6667, 0.3864], ["Ga", 0.8333, 0.1667, 0.3864], ["N", 0.1667, 0.6667, 0.3724], ["N", 0.3333, 1.0, 0.3724], ["N", 0.1667, 0.1667, 0.3724], ["N", 0.3333, 0.5, 0.3724], ["N", 0.5, 0.8333, 0.3724], ["N", 0.5, 0.3333, 0.3724], ["N", 0.6667, 0.6667, 0.3724], ["N", 0.8333, 1.0, 0.3724], ["N", 0.6667, 0.1667, 0.3724], ["N", 0.8333, 0.5, 0.3724], ["N", 0.0, 0.8333, 0.3724], ["N", 1.0, 0.3333, 0.3724], ["H", 0.3333, 1.0, 0.3501], ["H", 0.1667, 0.1667, 0.3501], ["H", 0.3333, 0.5, 0.3501], ["H", 0.5, 0.8333, 0.3501], ["H", 0.6667, 0.6667, 0.3501], ["H", 0.6667, 0.1667, 0.3501], ["H", 0.8333, 0.5, 0.3501], ["H", 0.0, 0.8333, 0.3501], ["H", 1.0, 0.3333, 0.3501], ["Ga", 0.9984, 0.5006, 0.0009], ["Ga", 0.166, 0.8313, 0.0006], ["Ga", 0.0002, 0.9977, 0.9994], ["Ga", 0.1605, 0.3332, 0.0001], ["Ga", 0.329, 0.6656, 0.0007], ["Ga", 0.3288, 0.1693, 0.9999], ["Ga", 0.502, 0.5017, 0.9997], ["Ga", 0.6608, 0.8285, 0.9987], ["Ga", 0.5, 0.9953, 0.997], ["Ga", 0.6591, 0.3273, 0.002], ["Ga", 0.8305, 0.6672, 0.0026], ["Ga", 0.8332, 0.1691, 0.002], ["N", 0.1645, 0.6662, 0.0153], ["N", 0.3355, 0.0025, 0.0117], ["N", 0.1617, 0.1661, 0.0142], ["N", 0.3321, 0.4984, 0.0127], ["N", 0.4978, 0.8324, 0.0137], ["N", 0.4954, 0.3335, 0.0148], ["N", 0.6634, 0.667, 0.0151], ["N", 0.8311, 0.9971, 0.012], ["N", 0.6614, 0.1608, 0.0146], ["N", 0.8282, 0.4968, 0.0137], ["N", 0.0011, 0.8344, 0.0149], ["N", 0.9982, 0.335, 0.0156], ["Ga", 0.1665, 0.6667, 0.0572], ["Ga", 0.3346, 0.0007, 0.0557], ["Ga", 0.1659, 0.1666, 0.0567], ["Ga", 0.3334, 0.4997, 0.0562], ["Ga", 0.5001, 0.8339, 0.0563], ["Ga", 0.4991, 0.3337, 0.057], ["Ga", 0.6656, 0.6668, 0.0571], ["Ga", 0.833, 0.9989, 0.056], ["Ga", 0.6652, 0.165, 0.0569], ["Ga", 0.8329, 0.4994, 0.0568], ["Ga", 0.0008, 0.8342, 0.0571], ["Ga", 0.0003, 0.3339, 0.0574], ["N", 0.0, 0.5, 0.0708], ["N", 0.1667, 0.8333, 0.0708], ["N", 0.0, 0.0, 0.0708], ["N", 0.1667, 0.3333, 0.0708], ["N", 0.3333, 0.6667, 0.0708], ["N", 0.3333, 0.1667, 0.0708], ["N", 0.5, 0.5, 0.0708], ["N", 0.6667, 0.8333, 0.0708], ["N", 0.5, 0.0, 0.0708], ["N", 0.6667, 0.3333, 0.0708], ["N", 0.8333, 0.6667, 0.0708], ["N", 0.8333, 0.1667, 0.0708], ["Ga", 0.0, 0.5, 0.1136], ["Ga", 0.1667, 0.8333, 0.1136], ["Ga", 0.0, 0.0, 0.1136], ["Ga", 0.1667, 0.3333, 0.1136], ["Ga", 0.3333, 0.6667, 0.1136], ["Ga", 0.3333, 0.1667, 0.1136], ["Ga", 0.5, 0.5, 0.1136], ["Ga", 0.6667, 0.8333, 0.1136], ["Ga", 0.5, 0.0, 0.1136], ["Ga", 0.6667, 0.3333, 0.1136], ["Ga", 0.8333, 0.6667, 0.1136], ["Ga", 0.8333, 0.1667, 0.1136], ["N", 0.1667, 0.6667, 0.1276], ["N", 0.3333, 1.0, 0.1276], ["N", 0.1667, 0.1667, 0.1276], ["N", 0.3333, 0.5, 0.1276], ["N", 0.5, 0.8333, 0.1276], ["N", 0.5, 0.3333, 0.1276], ["N", 0.6667, 0.6667, 0.1276], ["N", 0.8333, 1.0, 0.1276], ["N", 0.6667, 0.1667, 0.1276], ["N", 0.8333, 0.5, 0.1276], ["N", 0.0, 0.8333, 0.1276], ["N", 1.0, 0.3333, 0.1276], ["Ga", 0.1667, 0.6667, 0.1704], ["Ga", 0.3333, 1.0, 0.1704], ["Ga", 0.1667, 0.1667, 0.1704], ["Ga", 0.3333, 0.5, 0.1704], ["Ga", 0.5, 0.8333, 0.1704], ["Ga", 0.5, 0.3333, 0.1704], ["Ga", 0.6667, 0.6667, 0.1704], ["Ga", 0.8333, 1.0, 0.1704], ["Ga", 0.6667, 0.1667, 0.1704], ["Ga", 0.8333, 0.5, 0.1704], ["Ga", 0.0, 0.8333, 0.1704], ["Ga", 1.0, 0.3333, 0.1704], ["N", 0.0, 0.5, 0.1844], ["N", 0.1667, 0.8333, 0.1844], ["N", 0.0, 0.0, 0.1844], ["N", 0.1667, 0.3333, 0.1844], ["N", 0.3333, 0.6667, 0.1844], ["N", 0.3333, 0.1667, 0.1844], ["N", 0.5, 0.5, 0.1844], ["N", 0.6667, 0.8333, 0.1844], ["N", 0.5, 0.0, 0.1844], ["N", 0.6667, 0.3333, 0.1844], ["N", 0.8333, 0.6667, 0.1844], ["N", 0.8333, 0.1667, 0.1844], ["Ga", 0.0, 0.5, 0.2272], ["Ga", 0.1667, 0.8333, 0.2272], ["Ga", 0.0, 0.0, 0.2272], ["Ga", 0.1667, 0.3333, 0.2272], ["Ga", 0.3333, 0.6667, 0.2272], ["Ga", 0.3333, 0.1667, 0.2272], ["Ga", 0.5, 0.5, 0.2272], ["Ga", 0.6667, 0.8333, 0.2272], ["Ga", 0.5, 0.0, 0.2272], ["Ga", 0.6667, 0.3333, 0.2272], ["Ga", 0.8333, 0.6667, 0.2272], ["Ga", 0.8333, 0.1667, 0.2272], ["N", 0.1667, 0.6667, 0.2412], ["N", 0.3333, 1.0, 0.2412], ["N", 0.1667, 0.1667, 0.2412], ["N", 0.3333, 0.5, 0.2412], ["N", 0.5, 0.8333, 0.2412], ["N", 0.5, 0.3333, 0.2412], ["N", 0.6667, 0.6667, 0.2412], ["N", 0.8333, 1.0, 0.2412], ["N", 0.6667, 0.1667, 0.2412], ["N", 0.8333, 0.5, 0.2412], ["N", 0.0, 0.8333, 0.2412], ["N", 1.0, 0.3333, 0.2412], ["H", 0.3333, 1.0, 0.2635], ["H", 0.1667, 0.1667, 0.2635], ["H", 0.3333, 0.5, 0.2635], ["H", 0.5, 0.8333, 0.2635], ["H", 0.6667, 0.6667, 0.2635], ["H", 0.6667, 0.1667, 0.2635], ["H", 0.8333, 0.5, 0.2635], ["H", 0.0, 0.8333, 0.2635], ["H", 1.0, 0.3333, 0.2635], ["Ga", 0.0716, 0.4044, 0.8216], ["Ga", 0.4928, 0.3953, 0.8251], ["O", 0.985, 0.1757, 0.7009], ["O", 0.4574, 0.0895, 0.7044], ["O", 0.9749, 0.2075, 0.9145], ["O", 0.9819, 0.8382, 0.7635], ["O", 0.6793, 0.8262, 0.7504], ["O", 0.0694, 0.9913, 0.8207], ["O", 0.6823, 0.8079, 0.8505], ["O", 0.6125, 0.3736, 0.7033], ["Ga", 0.6625, 0.1649, 0.9442], ["Ga", 0.4897, 0.3319, 0.944], ["O", 0.0285, 0.7075, 0.9146], ["O", 0.708, 0.5374, 0.9131], ["O", 0.5529, 0.6866, 0.9096], ["O", 0.3215, 0.271, 0.8483], ["O", 0.7694, 0.2936, 0.9158], ["O", 0.3189, 0.6793, 0.9609], ["O", 0.6903, 0.319, 0.6508], ["Ti", 0.878, 0.6607, 0.8918], ["O", 0.7842, 0.4056, 0.7522], ["Ga", 0.3282, 0.0133, 0.6714], ["O", 0.1336, 0.6457, 0.8574], ["O", 0.8104, 0.284, 0.7086], ["O", 0.8939, 0.6743, 0.7139], ["O", 0.2781, 0.9574, 0.7621], ["Ti", 0.599, 0.2159, 0.7297], ["O", 0.1573, 0.6841, 0.7531], ["O", 0.8285, 0.2071, 0.963], ["Ti", 0.8295, 0.9883, 0.6778], ["Ga", 0.1459, 0.177, 0.9416], ["O", 0.1156, 0.6534, 0.684], ["O", 0.1649, 0.8862, 0.6505], ["O", 0.5172, 0.7742, 0.797], ["O", 0.1056, 0.494, 0.9126], ["O", 0.3236, 0.7377, 0.9082], ["Ga", 0.1404, 0.212, 0.6774], ["O", 0.5313, 0.9842, 0.9551], ["O", 0.6648, 0.8523, 0.6542], ["O", 0.2934, 0.2636, 0.6985], ["Ti", 0.223, 0.5914, 0.8804], ["O", 0.6456, 0.3716, 0.8106], ["O", 0.1946, 0.9083, 0.7027], ["O", 0.3457, 0.6689, 0.6572], ["O", 0.5822, 0.0643, 0.7511], ["Ti", 0.6166, 0.9015, 0.8261], ["O", 0.6259, 0.7892, 0.9588], ["O", 0.5048, 0.2555, 0.7543], ["Ga", 0.1859, 0.1784, 0.8185], ["O", 0.4942, 0.5402, 0.8037], ["O", 0.2843, 0.0014, 0.8724], ["O", 0.1717, 0.3661, 0.6541], ["Ga", 0.4601, 0.3406, 0.6787], ["O", 0.6819, 0.9903, 0.6977], ["O", 0.8532, 0.1293, 0.7557], ["Ti", 0.1073, 0.7943, 0.7756], ["O", 0.0334, 0.9999, 0.9582], ["Ti", 0.8218, 0.303, 0.668], ["Ga", 0.3374, 0.9483, 0.84], ["Ga", 0.4717, 0.7777, 0.9359], ["O", 0.1179, 0.3104, 0.9604], ["O", 0.4353, 0.0944, 0.814], ["Ga", 0.377, 0.1328, 0.7789], ["O", 0.6122, 0.2252, 0.8638], ["O", 0.457, 0.9618, 0.6532], ["O", 0.9013, 0.6823, 0.6529], ["Ga", 0.0322, 0.7034, 0.8357], ["O", 0.8214, 0.1531, 0.6517], ["O", 0.6827, 0.6066, 0.7508], ["Ti", 0.1999, 0.5445, 0.7512], ["Ti", 0.0312, 0.7556, 0.6816], ["O", 0.8643, 0.8914, 0.7031], ["O", 0.3816, 0.6075, 0.8574], ["O", 0.8492, 0.8001, 0.9137], ["O", 0.6024, 0.2756, 0.9633], ["O", 0.0074, 0.0518, 0.6544], ["Ga", 0.1593, 0.6647, 0.9385], ["Ga", 0.9987, 0.8238, 0.943], ["O", 0.5819, 0.4955, 0.8595], ["Ti", 0.6858, 0.3635, 0.8894], ["Ga", 0.5594, 0.6412, 0.8704], ["Ga", 0.3363, 0.1783, 0.8814], ["O", 0.1495, 0.8133, 0.9606], ["O", 0.5151, 0.489, 0.6551], ["Ga", 0.3831, 0.6146, 0.817], ["O", 0.9279, 0.7658, 0.8558], ["O", 0.2019, 0.202, 0.9029], ["Ga", 0.8176, 0.4477, 0.7907], ["O", 0.471, 0.8942, 0.8442], ["O", 0.8341, 0.705, 0.9638], ["Ti", 0.9514, 0.2718, 0.7286], ["O", 0.4297, 0.8249, 0.715], ["O", 0.3274, 0.2568, 0.7927], ["O", 0.0528, 0.3803, 0.7608], ["O", 0.9881, 0.4485, 0.6526], ["Ga", 0.7441, 0.5103, 0.7265], ["O", 0.3163, 0.2111, 0.9604], ["O", 0.1884, 0.8335, 0.8149], ["O", 0.1458, 0.4632, 0.7118], ["Ti", 0.8672, 0.1474, 0.7951], ["Ga", 0.3376, 0.9239, 0.7263], ["Ti", 0.9078, 0.9241, 0.8401], ["Ga", 0.0715, 0.2299, 0.8809], ["Ti", 0.5528, 0.648, 0.7674], ["O", 0.5405, 0.5045, 0.9594], ["Ga", 0.6193, 0.2034, 0.825], ["O", 0.9544, 0.0635, 0.8638], ["O", 0.378, 0.1792, 0.6522], ["O", 0.8198, 0.9708, 0.8085], ["Ti", 0.9741, 0.3402, 0.9362], ["Ti", 0.6872, 0.6756, 0.935], ["O", 0.0153, 0.5066, 0.9611], ["Ga", 0.8389, 0.7918, 0.737], ["O", 0.8457, 0.5015, 0.8723], ["O", 0.2136, 0.5453, 0.8007], ["O", 0.117, 0.3919, 0.8607], ["O", 0.8896, 0.3408, 0.8092], ["Ga", 0.5076, 0.8519, 0.6749], ["O", 0.4894, 0.2776, 0.9065], ["O", 0.9539, 0.6251, 0.8002], ["O", 0.3865, 0.582, 0.7511], ["Ga", 0.6145, 0.935, 0.7348], ["O", 0.6917, 0.0939, 0.8138], ["O", 0.0529, 0.2319, 0.8102], ["Ti", 0.1718, 0.5313, 0.6742]]}, "definitions": "The barrier for holes is the channel's valence edge less the insulator's, and that for electrons is the insulator's conduction edge less the channel's. By our own rule, the glass's valence edge passes over one filled level for every 20 anions, which in oxides usually puts it 0.2 to 0.7 eV under the highest, and with nitrogen can put it further. Its conduction edge passes over up to as many empty levels that are spread over fewer than ten atoms.", "run_times": ["r²SCAN and HSE06 on the channel's crystal (4 atoms): 11 s on 16 vCPUs (Intel Xeon).", "melt, quench and vibrations of the glass with PET-MAD, 6 runs (116 atoms): 2,229 to 3,043 s each on 4 vCPUs (AMD EPYC).", "r²SCAN relaxation of the glass in the DFT code, 6 runs (116 atoms): 221 to 448 s each on 16 vCPUs (AMD EPYC).", "levels of the glass in the DFT code, once with HSE06 and twice with dielectric-dependent PBE0, 6 runs (116 atoms): 527 to 951 s each on 16 vCPUs (AMD EPYC, Intel Xeon).", "melt and quench of the insulator on the channel with PET-MAD, 10 runs (293 atoms): 1,078 to 2,551 s each on 16 vCPUs (AMD EPYC, Intel Xeon).", "r²SCAN relaxation of the stack in the DFT code, 10 runs (383 atoms): 368 to 882 s each on 16 vCPUs (AMD EPYC, Intel Xeon)."]}